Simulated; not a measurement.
{"formula": "Sr3AlSbO7", "space_group": "I4mm", "property": "a calculation that gave no result", "of": {"calculation": "a switching path"}, "method": {"name": "a switching path, for the crystal as relaxed in r²SCAN", "program": "The DFT code for the ground state"}, "notes": ["The remaining notes are on the crystal's structure and ground state.", "The gap in r²SCAN is typically 20 to 30% too narrow, by our tests."], "structure": {"cell": {"a": 3.881, "c": 20.922}, "sites": [["Sr", "2a", 0, 0, 0], ["Sr", "2a", 0, 0, 0.1633], ["Sr", "2a", 0, 0, 0.3734], ["Al", "2a", 0, 0, 0.5749], ["Sb", "2a", 0, 0, 0.7774], ["O", "2a", 0, 0, 0.4859], ["O", "2a", 0, 0, 0.6859], ["O", "2a", 0, 0, 0.8732], ["O", "4b", 0, 0.5, 0.0837], ["O", "4b", 0, 0.5, 0.2829]], "relaxed_in": "r²SCAN", "starting_structure": "a calculated one, made by putting other elements into a structure from the Materials Project or the Crystallography Open Database and relaxing it with the learned potential PET-OMat"}, "ground_state": {"method": "r²SCAN", "program": "dft", "energy_above_hull_meV_per_atom": 50, "magnetic_order": "none"}, "notes_on_the_results": {"notes": ["The polarisation would be the change from a reference, a non-polar structure halfway to the reversed crystal, and each one that DFT was given couldn't be relaxed, or changed too far as it relaxed. The search found only far references, which take a large shear, or a shift of over 1.2 Å for some atom or 0.56 Å as a root mean square. A real crystal may well not switch by so long a route."]}, "run_times": {"this_calculation": ["The learned potential PET-OMat, screening of polarisation-switching paths (12 atoms, 2 paths): 29 s on 4 vCPUs (AMD EPYC).", "r²SCAN relaxation, 4 runs (12 atoms): from 6 s (48 k-points, 2 steps) to 66 s (60 k-points, 19 steps) on 16 vCPUs (Intel Xeon), summing to 1.9 min.", "r²SCAN single point, 2 runs (12 atoms): 8 s (210 k-points) and 10 s (240 k-points) on 16 vCPUs (Intel Xeon).", "Together these used 38 vCPU-minutes."]}}